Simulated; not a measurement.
{"formula": "MnNi6Pt5", "space_group": "Cmmm", "property": "plasma frequency and Fermi velocity", "method": {"name": "r²SCAN", "program": "The DFT code and BoltzTraP2 26.3.1", "known_error": "In our tests on 28 metals, its plasma frequencies missed the measured ones by 13% in the median and were mostly too high, most of all in the magnets Fe and FeSn, at 1.7 and 2.6 times the measured."}, "notes": ["BoltzTraP2 interpolated the bands from 3962 irreducible k-points. The sums over the Fermi surface are at 300 K, without spin–orbit coupling. The plasma frequency is Drude's, unscreened. All electrons are taken to have one mean free path λ, which isn't calculated. Correlations that make electrons heavier are left out.", "These are the figures of the magnetic order that is given, and can change much with that order.", "The remaining notes are on the crystal's structure and ground state.", "r²SCAN can give a metal moments that are too large, or that the real one lacks, and can choose the wrong order."], "structure": {"cell": {"a": 3.776, "b": 11.347, "c": 7.278}, "sites": [["Mn", "2a", 0, 0, 0], ["Ni", "4l", 0, 0.5, 0.251], ["Ni", "8n", 0, 0.1662, 0.2487], ["Pt", "2d", 0, 0, 0.5], ["Pt", "4i", 0, 0.3379, 0], ["Pt", "4j", 0, 0.334, 0.5]], "relaxed_in": "r²SCAN", "starting_structure": "a calculated one from the Alexandria database"}, "values": {"plasma_frequency_eV": 5.46, "rms_fermi_velocity_1e5_m_per_s": 3.77, "resistivity_times_mean_free_path_1e-16_ohm_m2": 8.43, "lowest_plasma_frequency_eV": 4.93, "highest_plasma_frequency_eV": 5.73, "resistivity_times_mean_free_path_along_best_axis_1e-16_ohm_m2": 7.7, "resistivity_times_mean_free_path_along_worst_axis_1e-16_ohm_m2": 10.2, "spin_polarisation_of_current_percent": 53}, "ground_state": {"method": "r²SCAN", "program": "dft", "energy_above_hull_meV_per_atom": 45, "magnetic_order": "ferromagnetic"}, "notes_on_the_results": {"notes": ["The plasma frequency is 5.73 eV along b, 5.69 along a and 4.93 along c, with a root mean square of 5.46.", "The resistivity times λ is 7.70 × 10⁻¹⁶ Ω m² along a, 7.80 along b and 10.2 along c, with a harmonic mean of 8.43.", "The mean plasma frequency is 4.78 eV for the majority spin and 2.63 eV for the minority spin, which add in squares. In these sums the two spins have 0.21 and 0.84 states per eV and atom, with root-mean-square velocities of 7.44 and 2.03 × 10⁵ m/s. With one relaxation time, the current's spin polarisation is 53%, in favour of the majority spin."]}, "run_times": {"this_property": ["r²SCAN single point with band energies, 25 runs (12 atoms, 540 k-points, spin-polarised): from 20 s (bands at 293 k-points) to 81 s (bands at 320 k-points) on 16 vCPUs, summing to 14 min.", "BoltzTraP2, band interpolation and Boltzmann transport, 4 runs (12 atoms, 22 bands): from 41 s (99 irreducible k-points) to 55 s (565 irreducible k-points) on 4 vCPUs, summing to 3.0 min.", "BoltzTraP2, band interpolation and Boltzmann transport (12 atoms, 22 bands, 3,962 irreducible k-points): 90 s on 32 vCPUs (Intel Xeon).", "Together these used 4.9 vCPU-hours."]}}